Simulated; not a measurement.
{"formula": "YTi2", "space_group": "Cmcm", "property": "altermagnetism and spin splitting", "method": {"name": "r²SCAN", "program": "The DFT code and BoltzTraP2 26.3.1", "known_error": "Its classing of a given order agreed with a second analysis for all 137 antiferromagnets in our tests, and r²SCAN overstated the largest splitting by 40% in the one metal that we set against photoemission (Yang et al., arXiv:2405.12575)."}, "notes": ["The remaining notes are on the crystal's structure and ground state.", "r²SCAN can give a metal moments that are too large, or that the real one lacks, and can choose the wrong order."], "values": {"is_altermagnet": true, "largest_spin_moment_within_a_sphere_μB": 0.78, "wave_type": "d", "mean_splitting_in_the_top_1_eV_of_filled_states_eV": 0.047, "mean_splitting_in_the_bottom_1_eV_of_empty_states_eV": 0.085, "largest_splitting_in_those_filled_states_eV": 0.281, "largest_spin_polarisation_of_a_current_percent": 13, "is_clearly_below_other_sorts_of_order": null, "best_other_order_less_best_altermagnet_meV_per_magnetic_atom": 7.6}, "structure": {"cell": {"a": 10.768, "b": 5.184, "c": 4.85}, "sites": [["Y", "4c", 0, 0.2286, 0.25], ["Ti", "8g", 0.1976, 0.6914, 0.25]], "relaxed_in": "r²SCAN", "starting_structure": "a calculated one from the Open Quantum Materials Database"}, "ground_state": {"method": "r²SCAN", "program": "dft", "energy_above_hull_meV_per_atom": 144, "magnetic_order": "antiferromagnetic"}, "notes_on_the_results": {"notes": ["In the calculated order, spins are parallel out to 2.74 Å, and opposed in all of the Ti–Ti pairs at 2.83 Å and in all at 3.13 Å. The real crystal's pattern can be another.", "It is an altermagnet, of d-wave type. No translation or inversion takes one spin's atoms to the other's, but a twofold rotation does. So the two spins' bands are split, with a sign that changes across two surfaces through Γ. Of the orders that were searched, the best that isn't an altermagnet lies 18 meV per Ti higher. That compares the best order of each sort on the structure and k-points of the search's rougher runs, and so leaves out what each gains by relaxing. An order that alternates from cell to cell is no altermagnet. For each of the 5 distinct ways to double the cell, the one that is most like this order was also run, with no atom moved from this order's own relaxed structure. The lowest of those, which alternates across the (100) planes, lies 7.6 meV per Ti higher. The energy that is given for the best other order counts the lowest of the doubled cells too.", "The splittings leave out spin–orbit coupling, and are between each band and the same band of the other spin at its k-point. A mean splitting is over a mesh of 1,009 k-points that is skewed to keep off the planes where symmetry allows no splitting. The largest splitting found in the top 1 eV of the filled states is 0.28 eV, between −0.28 and 0.00 eV from the Fermi level, at the zone-boundary point k = (0.5, 0.5, 0). Bands are paired in order of energy, which understates a splitting where they cross. By BoltzTraP2, at 300 K and with one relaxation time for both spins, a current is polarised by up to 13%, one way roughly along [1 3 0] and the other way roughly along [1 −3 0]. Here k is in the reciprocal axes of the conventional cell."]}, "run_times": {"this_property": ["r²SCAN single point with band energies (6 atoms, 640 k-points, bands at 504 k-points, spin-polarised): 35 s on 16 vCPUs (Intel Xeon).", "BoltzTraP2, band interpolation and Boltzmann transport for one spin (6 atoms, 8 bands, 440 irreducible k-points): 2 s on 16 vCPUs (AMD EPYC).", "r²SCAN single point, 2 runs (spin-polarised): 32 s (6 atoms, 288 k-points) and 54 s (12 atoms, 144 k-points) on 4 vCPUs (Intel Xeon).", "r²SCAN single point, 7 runs (12 atoms, 144 k-points, spin-polarised): 12 to 71 s each on 16 vCPUs (Intel Xeon), summing to 5.4 min.", "Together these used 1.7 vCPU-hours."]}}